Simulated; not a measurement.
{"property": "capture of carriers at a defect's level", "host": "crystalline InGaZnO₄, with Ga and Zn ordered in rows", "formula": "InGaZnO4", "space_group": "P2/m", "defect": "Si on a site of Ga next to a vacancy of Ga", "symbol": "Si_Ga–v_Ga", "level": "(+1/0)", "series": ["Capture at the levels of Si_Ga–v_Ga in crystalline InGaZnO₄, with Ga and Zn ordered in rows", "Capture at the (+1/0) level of Si_Ga in crystalline InGaZnO₄, with Ga and Zn ordered in rows, alone and with a neighbouring defect", "Capture at the (+1/0) level of v_Ga in crystalline InGaZnO₄, with Ga and Zn ordered in rows, alone and with a neighbouring defect"], "method": "Every value is calculated by DFT, and not measured, in our plane-wave PAW DFT code. Each is under its method's name: the screened hybrid HSE06; DD-r²SCAN, which is r²SCAN with a share of 1/ε∞ = 0.247 of unscreened exact exchange; the middle-range hybrid HISS; or plain r²SCAN, whose gap is too narrow. The cell has 168 sites, on r²SCAN's lattice, with one mean-value k-point and smooth cutoffs centred on 510 eV (HSE06 and HISS) and 540 eV (DD-r²SCAN and r²SCAN). Each charge's start came from a search of many sites, shapes and spins in r²SCAN and HSE06, on an earlier build. HSE06 relaxed those starts. To find two states that a downhill path joins, one charge's structure is then given the other charge and relaxed. Each method relaxed both states at those spins, and followed each along the line through the minima, with closed shells kept unpolarised. Lower electronic states were searched for at both minima's structures, and not at the other points. The points take a looser SCF tolerance than the default, which moved a test's energy by under 0.2 meV. Where the carrier leaves its orbital on the defect, the difference of the two curves is extended as a straight line. Levels have Kumagai and Oba's correction (Phys. Rev. B 89, 195205), and count from that method's own band edges. The ions beyond the cell are added, as a second vibration that a point charge displaces, to the relaxation energies, Huang–Rhys factors, light, barriers and cross-sections. Cross-sections follow Alkauskas, Yan and Van de Walle (Phys. Rev. B 90, 075202), on each method's anharmonic curves. All take HSE06's electron–phonon coupling with the bands within 26 meV of the edge, uncorrected for the cell's charge, and a point charge's Sommerfeld factor at HSE06's harmonic mean mass. That analysis is by our own code. There is no spin–orbit coupling, dispersion term, vibrational entropy or narrowing of the gap by vibrations.", "lab_check": {"result": "This kind missed most of the marks that were set before it was compared with measurements. Only its levels passed. The figures are HSE06's, mostly for Si, Ge and GaN, and no gate oxide or silicon nitride was checked.", "levels": "Passed in HSE06 and DD-r²SCAN, and missed in the other two. 55 of 57 were found, and missed by 0.13 eV on average (10% of the gap), and by up to 0.67. DD-r²SCAN's missed by 0.13, HISS's by 0.18 and r²SCAN's by 0.28. Differences within a host missed by 0.14 eV, which is 90% of their mean size, though those over 0.2 eV had the right sign in 93% of pairs. The only three in oxides (Ga₂O₃ and ZnO) were all about 0.4 eV too shallow (34 to 71% of their depth). HSE06's gaps of GaN and AlN are 8% too narrow, and the other hybrids' 5 to 16% too wide. Oxides' gaps may be further off.", "relaxation_energies": "Missed. 20 were too large by 0.17 eV on average (53% of the measured mean), as an offset and not a factor, and the other hybrids' were larger still. In GaN about 0.07 eV of that comes from how the measured ones are defined. Changes within a host were good to 28%, and those over 0.1 eV had the right sign in 96% of pairs. Ten phonon energies were 37% too low, largely as they leave out the ions beyond the cell.", "light": "Missed. All 16 energies were too low, by 0.45 eV on average (17%; DD-r²SCAN's missed by 12% and HISS's by 11%) and by up to 1.3 in ZnO, though changes over 0.2 eV within a host all had the right sign. Ten widths in GaN were within 11% on average, but their order was unreliable.", "cross_sections": "Missed badly. 30 of 44 got a value. The 16 that release under three times their relaxation energy were off by a median factor of 10, and by up to 10⁵. The other 14 were off by a median factor of about 6,000, and by up to 10¹⁰ or more, nearly all too low, as were all 7 at attractive centres.", "barriers": "Missed. The cross-sections' own had a value for only 11, which missed by 0.02 eV on average, or as much as their size. Of the 16 classical barriers on the curves, 8 were under 0.1 eV, and the rest were 0.12 to 2.3 eV. So a high barrier or a small cross-section here doesn't show that the real capture is slow."}, "known_error": "A random sample, of 69 levels of 25 defects, was repeated in HSE06 in a cell about twice as large, at one k-point. In gaps over 2 eV the levels moved by 0.3% of the gap on average, the relaxation energies by 1.5% of their mean and the barriers by 5% of theirs. In narrower gaps those were 1.3%, 7% and 27%, the last mostly in a few cases. Cross-sections typically moved under twofold, but at worst by over 10⁵ (in Ge). By the later, fuller set of those repeats, about one in nine distances between the minima, and one in seven Huang–Rhys factors, moved by 10% or more. Searching 26 crossings in all coordinates changed their barriers by about 20% of their mean, and lowered 5 by over 0.1 eV. In a small cell, VASP's HSE06 repeated 172 sums of the two relaxation energies to 0.3% of their mean in the wider gaps, and to 0.5% in the narrower. In one more it ended in another electronic state, and was 55% higher. A barrier that rests on an extended curve is rough. Searching 61 defects again, with three times the random moves, found a lower state at 7 of their 183 stable charges (4%).", "definitions": "Q is the mass-weighted distance along the straight line from the higher charge's minimum (x = 0) to the lower's (x = 1). A charge's relaxation energy is its energy at the other's structure above its own minimum. Its phonon energy is from the cell's curvature along Q about that minimum, and its Huang–Rhys factor counts the phonons in its relaxation. A barrier on the curves is the least classical energy at which the two states meet, with the carrier at its band's edge. Tunnelling or a crossing off the line can make a real activation energy far lower, and a repulsive centre's field adds to it. Marcus's is (released − λ)²/4λ, for the mean relaxation energy λ, where the two are within twofold. A capture is inverted if it releases more than the final charge's relaxation energy. Light's energies are vertical ones, between the level and that band's edge. They're given where they lie in the gap and both charges keep the carrier on the defect, and don't show that it glows. A width is at half height, for a Gaussian. It takes one vibration along the line for all those in the cell, and so is narrower than they would give wherever soft and stiff ones both take part. A cross-section is for direct capture by many phonons alone, into one final structure, and is the coefficient over √(3kT/m), with the density-of-states mass. It leaves out capture through excited or hydrogen-like states, other vibrations, Auger capture and light, so a real one can be far larger. The carrier is taken to be in its band, though many oxides trap holes by themselves. A host's atom between the sites, with an empty site beside it, has sometimes just swung aside by about 1 Å, with its bonds whole. A small v is a vacancy.", "notes_with_values_in_HSE06_unless_they_name_another_method": ["Some of these results are doubtful; see the notes after them."], "band_gap_eV": {"HSE06": 3.02, "DD-r²SCAN": 4.08, "HISS": 4.04, "r²SCAN": 1.79}, "level_above_valence_band_eV": {"HSE06": 1.61, "DD-r²SCAN": 2.19, "HISS": 2.16, "r²SCAN": 0.59}, "distance_between_the_minima_u½Å": {"HSE06": 4.07, "DD-r²SCAN": 3.76, "HISS": 3.35, "r²SCAN": 4.89}, "longest_move_of_an_atom_Å": {"HSE06": 0.33, "DD-r²SCAN": 0.29, "HISS": 0.23, "r²SCAN": 0.42}, "part_of_each_relaxation_energy_from_ions_beyond_the_cell_eV": 0.26, "states": [{"charge": 1, "net_spin_μB": 1, "structure_in_HSE06": "One O lies between the sites, with 1 O at 1.31 Å and 1 In at 2.36 Å. One Si lies 0.32 Å from a 5-fold site of Ga, with 4 O at 1.59 to 1.68 Å. A 4-fold site of O is empty, 1.06 Å from the O and 3.75 Å from the Si. A 5-fold site of Ga is empty, 1.42 Å from the O and 3.39 Å from the Si. The two empty sites are 1.94 Å apart. Those two atoms are 3.53 Å apart.", "relaxation_energy_eV": {"HSE06": 1.37, "DD-r²SCAN": 1.5, "HISS": 1.58, "r²SCAN": 0.76}, "phonon_energy_meV": {"HSE06": 26, "DD-r²SCAN": 29, "HISS": 32, "r²SCAN": 18}, "Huang_Rhys_factor": {"HSE06": 47.0, "DD-r²SCAN": 47.0, "HISS": 45.0, "r²SCAN": 31.0}}, {"charge": 0, "net_spin_μB": 0, "structure_in_HSE06": "One Si lies 0.30 Å from a 5-fold site of Ga, with 4 O at 1.59 to 1.68 Å. A 5-fold site of Ga is empty, 3.39 Å from the Si. Of the host's other atoms, these have drawn together: O–O from 2.91 to 1.47 Å.", "relaxation_energy_eV": {"HSE06": 1.57, "DD-r²SCAN": 1.63, "HISS": 1.69, "r²SCAN": 1.34}, "phonon_energy_meV": {"HSE06": 26, "DD-r²SCAN": 29, "HISS": 34, "r²SCAN": 20}, "Huang_Rhys_factor": {"HSE06": 54.0, "DD-r²SCAN": 51.0, "HISS": 46.0, "r²SCAN": 58.0}}], "electron_capture": {"reaction": "Si_Ga–v_Ga(+1) + e⁻ → Si_Ga–v_Ga(0)", "centre": "attractive", "energy_released_eV": {"HSE06": 1.4, "DD-r²SCAN": 1.9, "HISS": 1.88, "r²SCAN": 1.2}, "barrier_on_the_curves_eV": {"HSE06": 0.0, "DD-r²SCAN": 0.01, "HISS": 0.01, "r²SCAN": 0.0}, "Marcus's_barrier_eV": {"HSE06": 0.0, "DD-r²SCAN": 0.02, "HISS": 0.01, "r²SCAN": 0.01}, "emitted_light_eV": {"DD-r²SCAN": 0.26, "HISS": 0.19}, "absorbed_light_that_frees_the_carrier_eV": {"HSE06": 2.77, "DD-r²SCAN": 3.39, "HISS": 3.46}, "doubts_on_the_cross_section": "The coupling along the line is very weak, as it is where symmetry forbids it, so other vibrations, or a band just past the edge, may carry the capture. The coupling was taken at a minimum beyond the stretch over which the curves follow one orbital, so it may be another orbital's. An attractive centre often captures much faster through its hydrogen-like states.", "direct_multiphonon_cross_section_at_300_K_cm²": {"HSE06": 7.1e-17, "DD-r²SCAN": 5.8e-17, "HISS": 5.2e-17, "r²SCAN": 1.1e-16}, "its_range_among_the_hybrids_in_decades": 0.1, "in_HSE06": {"coupling_eV_per_u½Å": 0.0009, "coupling_taken_at": "Si_Ga–v_Ga(0)", "Sommerfeld_factor_at_300_K": 6.9, "coefficient_at_300_K_cm³_per_s": 1.7e-09, "cross_section_cm²": {"150 K": 1.7e-16, "450 K": 4.2e-17}, "its_activation_energy_near_300_K_eV": -0.03}}, "hole_capture": {"reaction": "Si_Ga–v_Ga(0) + h⁺ → Si_Ga–v_Ga(+1)", "centre": "neutral", "energy_released_eV": {"HSE06": 1.61, "DD-r²SCAN": 2.19, "HISS": 2.16, "r²SCAN": 0.59}, "barrier_rests_on_an_extended_curve_in": "HSE06, DD-r²SCAN and HISS", "barrier_on_the_curves_eV": {"HSE06": 0.01, "HISS": 0.07, "r²SCAN": 0.02}, "Marcus's_barrier_eV": {"HSE06": 0.0, "DD-r²SCAN": 0.06, "HISS": 0.04, "r²SCAN": 0.05}, "emitted_light_eV": {"HSE06": 0.25, "DD-r²SCAN": 0.69, "HISS": 0.58}, "its_width_at_0_K_eV": {"DD-r²SCAN": 0.49}, "absorbed_light_that_frees_the_carrier_eV": {"DD-r²SCAN": 3.82, "HISS": 3.86}, "direct_multiphonon_cross_section_at_300_K_cm²": {"HSE06": 3.6e-15, "DD-r²SCAN": 2e-16, "HISS": 4.7e-16, "r²SCAN": 6e-15}, "its_range_among_the_hybrids_in_decades": 1.3, "in_HSE06": {"coupling_eV_per_u½Å": 0.0086, "coupling_taken_at": "Si_Ga–v_Ga(+1)", "Sommerfeld_factor_at_300_K": 1.0, "coefficient_at_300_K_cm³_per_s": 2.9e-08, "cross_section_cm²": {"150 K": 5.5e-15, "450 K": 2.7e-15}, "its_activation_energy_near_300_K_eV": -0.02}}, "agreement_between_methods": {"the_level_lies": {"in the gap's upper half": "HSE06, DD-r²SCAN and HISS", "in the gap's lower half": "r²SCAN"}, "the_lower_barrier_on_the_curves_is": {"neither, within 0.05 eV or both too high": "HSE06 and r²SCAN", "the electron's": "DD-r²SCAN and HISS"}, "the_electron's_capture_is": {"not inverted": "HSE06 and r²SCAN", "inverted": "DD-r²SCAN and HISS"}, "the_hole's_capture_is": {"inverted": "HSE06, DD-r²SCAN and HISS", "not inverted": "r²SCAN"}, "range_of_λ_among_the_hybrids_as_percent_of_its_mean": 11}, "atoms_in_HSE06": {"orbital_that_takes_the_carrier": "By Löwdin's projections at x = 0.5 and one k-point, which can make like atoms differ, it has 42% on O1 (mostly p) and 41% on O2 (mostly p), and 0% on the half of the atoms that is furthest from the defect.", "bonds_and_near_distances_that_change_most_Å_from_+1_to_0": ["O8–O1 3.626 → 4.007", "In1–O1 2.357 → 2.108", "O2–O1 1.306 → 1.472", "O3–O1 3.109 → 3.269", "O1–O7 3.040 → 3.199", "O2–Zn1 2.111 → 2.011", "Zn2–O12 2.007 → 2.099", "O2–Zn2 2.127 → 2.037", "Zn1–O11 2.016 → 2.103"], "shortest_distances_between_a_vacancy's_neighbours_Å": ["O–O 1.31 → 1.47 (2.91 in the perfect crystal)", "O–O 3.01 → 3.08 (2.72 in the perfect crystal)", "O–O 3.01 → 3.11 (2.61 in the perfect crystal)", "O–O 3.04 → 3.20 (2.85 in the perfect crystal)", "O–O 3.11 → 3.27 (2.85 in the perfect crystal)", "O–O 3.18 → 3.24 (2.72 in the perfect crystal)"], "columns": "atom | place at x = 0, in Å from the defect's middle | move to x = 1, in Å | moments at x = 0 and 1, in μB | Bader charges likewise", "nearest_atoms": ["O1 | 0.11 0.98 0.34 | -0.12 -0.01 0.31 | 0.49 0.00 | -0.36 -0.71", "Si1 | 1.04 -2.30 -0.56 | 0.01 -0.01 -0.03 | 0.00 0.00 | 3.29 3.29", "O2 | 0.83 1.46 -0.63 | -0.12 -0.06 0.08 | 0.41 0.00 | -0.44 -0.70", "O3 | -0.33 -1.72 -1.13 | 0.00 -0.02 -0.01 | 0.00 0.00 | -1.54 -1.54", "O4 | 2.43 -1.48 -0.93 | 0.00 0.01 -0.04 | 0.00 0.00 | -1.53 -1.54", "O5 | 1.19 -3.92 -0.93 | 0.01 -0.01 -0.02 | 0.00 0.00 | -1.52 -1.52", "O6 | 1.00 -2.24 1.12 | 0.03 -0.01 -0.03 | 0.00 0.00 | -1.51 -1.51", "O7 | -2.41 1.76 -1.17 | -0.07 0.03 -0.04 | 0.01 0.00 | -1.30 -1.30", "In1 | 1.21 1.70 2.30 | -0.02 -0.02 -0.07 | 0.02 0.00 | 1.97 1.97", "O8 | -0.49 0.66 -3.22 | -0.04 -0.01 -0.09 | 0.01 0.00 | -1.31 -1.31", "In2 | -2.36 1.70 2.32 | 0.09 -0.01 -0.13 | 0.00 0.00 | 1.95 1.96", "In3 | -0.61 -1.39 2.43 | 0.04 0.07 -0.13 | 0.00 0.00 | 1.95 1.96", "O9 | 0.99 -0.26 3.12 | 0.04 -0.03 0.04 | 0.01 0.00 | -1.29 -1.29", "O10 | -0.58 2.47 3.14 | 0.00 0.04 0.03 | 0.00 0.00 | -1.29 -1.30", "Zn1 | 2.71 0.50 -0.77 | -0.17 0.07 0.06 | 0.02 0.00 | 1.38 1.37", "Zn2 | 1.01 3.58 -0.76 | -0.04 -0.16 0.04 | 0.01 0.00 | 1.36 1.36", "O11 | 4.38 1.60 -1.02 | -0.04 0.00 -0.01 | 0.00 0.00 | -1.34 -1.34", "O12 | 2.77 4.51 -1.03 | -0.02 -0.02 -0.01 | 0.00 0.00 | -1.34 -1.34"]}, "curves_in_HSE06": {"columns": "x | Q in u½Å | the cell's energy in eV above its own minimum, of Si_Ga–v_Ga(+1) | of Si_Ga–v_Ga(0). Brackets mark a point that the curve leaves out, as one charge's electrons are changing their state there or before it, and a dash one that wasn't obtained.", "points": ["-1.38 | -5.63 | 2.588 | –", "-1.01 | -4.13 | 1.399 | (4.210)", "-0.67 | -2.72 | 0.604 | (3.191)", "-0.33 | -1.35 | 0.146 | (2.226)", "0.00 | 0.00 | 0.000 | 1.307", "0.25 | 1.02 | 0.080 | 0.744", "0.50 | 2.04 | 0.314 | 0.334", "0.75 | 3.06 | 0.682 | 0.084", "1.00 | 4.07 | (1.106) | 0.000", "1.32 | 5.39 | (1.477) | 0.143", "1.66 | 6.76 | – | 0.603", "2.00 | 8.16 | – | 1.401", "2.36 | 9.62 | – | 2.596"]}, "host_crystal": {"primitive_cell_Å": ["6.6346 0.0248 0.0275", "-1.6479 2.8543 0.0000", "1.6985 0.9806 8.6074"], "supercell_matrix": [[-2, -3, 1], [0, 3, -1], [-1, -3, -1]], "nearest_image_Å": 13.2, "means_over_directions_in_r²SCAN": {"optical_permittivity": 4.05, "static_permittivity": 11.9, "mean_longitudinal_optical_phonon_meV": 70}, "masses_of_one_band_and_valley_in_HSE06": {"electron": {"density_of_states": 0.25, "harmonic_mean": 0.25}, "hole": {"density_of_states": 2.1, "harmonic_mean": 1.7}}}, "notes_on_the_results": {"notes_with_values_in_HSE06_unless_they_name_another_method": ["Si_Ga–v_Ga(0) is never the lowest charge (a negative U), by at least 0.18 eV: +1 and -2 are equal at 1.43 eV from the valence band's edge.", "In r²SCAN the search's lowest Si_Ga–v_Ga(0) had a net spin of 2 μB, but that method's values here are at HSE06's spin.", "In HSE06 the carrier changes its orbital on the defect between the minima. The curves keep to one orbital, so barriers beyond that change are less sure."]}, "run_times": ["HSE06 relaxation and search for lower electronic states in our DFT code, 3 runs (167 atoms): 37 to 44 s each on one H100.", "HSE06 in our DFT code: both charges' relaxations, the points of both curves, and the searches for lower electronic states (167 atoms): 252 s on one H100.", "HSE06 relaxation of the perfect supercell, and band edges in the primitive cell, in our DFT code (168 atoms): 20 s on one H200.", "HSE06 electron–phonon couplings with the band edges in our DFT code (167 atoms): 180 s on one H100.", "DD-r²SCAN in our DFT code: both charges' relaxations, the points of both curves, and the searches for lower electronic states (167 atoms): 396 s on one H100.", "DD-r²SCAN relaxation of the perfect supercell, and band edges in the primitive cell, in our DFT code (168 atoms): 27 s on one H200.", "HISS in our DFT code: both charges' relaxations, the points of both curves, and the searches for lower electronic states (167 atoms): 342 s on one H100.", "HISS relaxation of the perfect supercell, and band edges in the primitive cell, in our DFT code (168 atoms): 41 s on one H200.", "r²SCAN in our DFT code: both charges' relaxations, the points of both curves, and the searches for lower electronic states (167 atoms): 1,405 s on 32 vCPUs (AMD EPYC 9755).", "r²SCAN relaxation of the perfect supercell, and band edges in the primitive cell, in our DFT code (168 atoms): 18 s on 32 vCPUs (AMD EPYC)."]}